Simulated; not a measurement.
{"formula": "LiTl2GaI4", "space_group": "P2/m", "property": "spin–orbit splittings at the band edges", "method": {"name": "r²SCAN with spin–orbit coupling", "program": "dft", "known_error": "In our tests on 11 semiconductors with no atom heavier than tellurium, r²SCAN's split-off energies were typically 5% under the measured ones (in Carrier and Wei, arXiv:cond-mat/0403409), while its gaps are usually too narrow, and its spin splittings have had only one test against measurement (Sakano et al., arXiv:1205.3005)."}, "notes": ["The bands, and so the gap, were made self-consistent with spin–orbit coupling, with no atom moved.", "The crystal has an inversion, which with time reversal keeps every level twofold, so no band's spins are split.", "Coordinates of k are in the reciprocal axes of the conventional cell.", "The remaining notes are on the crystal's structure and ground state.", "Without spin–orbit coupling, the gap in r²SCAN+rVV10 of a halide of Tl or Pb is typically about 10% too narrow.", "With spin–orbit coupling a gap in r²SCAN+rVV10 is usually too narrow, so it needn't be nearer the real one than the gap without."], "values": {"r²SCAN_gap_without_the_coupling_eV": 1.69, "r²SCAN_gap_with_the_coupling_eV": 1.47, "valence_top_at": "Γ", "conduction_bottom_at": "zone-boundary point k = (0.5, 0.5, −0.5)", "valence_spin_splitting_meV": 0, "valence_spin_splitting_coefficient_α_eV_Å": 0, "conduction_spin_splitting_meV": 0, "conduction_spin_splitting_coefficient_α_eV_Å": 0}, "structure": {"cell": {"a": 7.992, "b": 4.583, "c": 8.3, "beta": 108.37}, "sites": [["Li", "1a", 0, 0, 0], ["Tl", "1f", 0, 0.5, 0.5], ["Tl", "1g", 0.5, 0, 0.5], ["Ga", "1e", 0.5, 0.5, 0], ["I", "2m", 0.247, 0, 0.7793], ["I", "2n", 0.2274, 0.5, 0.2149]], "relaxed_in": "r²SCAN+rVV10", "starting_structure": "a calculated one from the Alexandria database"}, "ground_state": {"method": "r²SCAN+rVV10", "program": "dft", "energy_above_hull_meV_per_atom": 73, "magnetic_order": "none"}, "notes_on_the_results": {"notes": ["Without the coupling, neither edge is a threefold level that lies clear of the other bands, so no split-off energy is given."]}, "run_times": {"this_property": ["r²SCAN single point, 2 runs (8 atoms): 7 s (32 k-points) and 14 s (140 k-points) on 4 vCPUs (Intel Xeon).", "r²SCAN single point with band energies (8 atoms, 32 k-points, bands at 96 k-points): 12 s on 16 vCPUs (Intel Xeon).", "r²SCAN single point with band energies (8 atoms, 32 k-points, bands at 22 k-points): 9 s on 4 vCPUs (Intel Xeon).", "r²SCAN+SOC single point with band energies (8 atoms, 32 k-points, with a search for the band edges over many further k-points): 17 s on 16 vCPUs (Intel Xeon).", "Together these used 9.7 vCPU-minutes."]}}